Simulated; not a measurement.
{"step": "HCOOH* → HCOO* + H*", "covered_by": "O*, 12 in the cell, or 10.7 a nm²", "face": "Mo(110)", "about": "Part of a network of reactions for the thermal atomic layer deposition of Mo on itself. The slab was cut from the crystal at rev-vdW-DF2's lattice (a = 3.149 Å), and is 6.7 Å thick, with its lowest 50% of atoms held. In rev-vdW-DF2's tests of this slab with Cl, CO and an adatom, a finer k-mesh than the energies' moved an energy of adsorption by up to 0.03 eV (1.5%), a wider cell (where the site was the same) by 0.02 eV (0.8%), and more held layers by 0.02 eV (0.9%), where the percentages are of those energies' mean size. ", "method": "Plane-wave PAW DFT in our DFT code. rev-vdW-DF2 made the structures and vibrations, from starts that learned potentials proposed, and r²SCAN+rVV10, optB88-vdW and RPBE are single points on those structures. optB88-vdW is close kin to rev-vdW-DF2, so their agreement shows little. RPBE has no dispersion, so it binds large fragments too weakly, to the slab and to each other. A star marks what is adsorbed. Energies are electronic, with no zero-point energy unless they say so. PET-MAD ran with D3 dispersion. The slab is Mo64, with its lowest 32 atoms held, in a cell of 1.12 nm² by 25 Å, with a dipole correction. Its k-mesh is 2×2 shifted for structures and 3×3 for energies, which are extrapolated from a Gaussian smearing of 0.2 eV. Each energy had a search for lower electronic states. rev-vdW-DF2's also tested for a magnet, and the other methods have spin only where it found one. In a bond or a structure the slab's atoms are marked (s) and the layer's (l), and z is from the slab's highest atom under the layer alone. Atoms count as bonded within 1.22 times the sum of their covalent radii plus 0.1 Å, and hollows of different stacking aren't told apart. Wavenumbers are with the slab held still, so by the reduced mass the stretch of a bond to one of its atoms is too low, by up to about half where that atom is much the lighter. The layer is held still too, so the stretch of a heavy atom's bond to one of its light atoms can be several times too low. The layer's copies are spectators, and whatever the equation names is added to them. Every structure has that same count, which stay whole on the slab but are arranged anew, and its energy is taken against the layer alone, as its own search arranged it, which needn't be the lowest way. What is added can squeeze the spectators into the rest of a small cell, which can cost more than on a wide face at this coverage. Only a metal atom that is added, bare or in a complex, may bond to spectators, and not if one of its ligands is their like. Any other bond to one counts as another species, and so as another step. Whether such a layer would form, or last at a process's temperature, isn't tested here. Each reactant and product is at its lowest found, in a cell of its own with the whole layer.", "the_layer_alone_in_rev-vdW-DF2": {"copies_by_their_bonds": {"O to 3 Mo": 11, "O to 4 Mo": 1}}, "search": "The learned potential PET-MAD began 18 scans and 40 guesses with the bonds half made, tried tops in 80 further arrangements of the spectators, and refined the lowest. DFT tried 2 of its lowest paths, and a lower one may exist. Moves between sites, of the spectators too, are taken to be faster than the step.", "known_errors": ["Against 15 barriers of small molecules on Ru, Rh, Ir and NiAl, derived from measurements (three are those of functionals that match molecular beams, one of them RPBE), the mean absolute error was 0.41 eV (46% of the mean size) in rev-vdW-DF2, 0.50 (55%) in r²SCAN+rVV10, 0.35 (39%) in optB88-vdW and 0.16 (18%) in RPBE. On average rev-vdW-DF2 put the 7 from the gas 0.56 eV (77%) too low, the 5 splittings on the surface 0.29 eV (31%) too low and the 3 recombinations 0.28 eV (22%) too high. In rev-vdW-DF2, 29 differences between them of over 0.2 eV (0.87 on average) were 58% off, and 86% had the right sign. So rev-vdW-DF2 missed our pass mark (0.2 eV and 25%, with differences under 50% off and 85% right in sign). RPBE met it. Trends between faces are barely tested. No measured case had a halogen, a precursor or a large ligand, or was on Mo or a silicide.", "That check is of clean faces. Among spectators only two values were checked, water's binding among O on Ru and CO's barrier to burning among O on Rh (with 0.44 of a layer, against the measured 0.5), and the mean absolute error was 0.18 eV (20% of the mean size) in rev-vdW-DF2, 0.33 (37%) in r²SCAN+rVV10, 0.18 (21%) in optB88-vdW and 0.27 (30%) in RPBE. These are too few for a pass.", "A lower arrangement may exist. A fragment that is no step's reactant has seldom had such a start.", "Of 161 random states and tops on covered faces, a search twice as long from another seed found one lower by over 0.1 eV for 29 (18%), by 1.12 eV at most, and only a higher one for 25. It found one for 1 of the 2 that had none.", "In 14 random cases with no spin in the narrower cells, VASP's r²SCAN+rVV10 gave the saddles' heights over their two ends within 0.008 eV of this program's on average (1.0% of their mean size), and 0.04 eV at worst."], "outcome": "The top is a saddle that was converged on DFT's forces, with a negative curvature along its mode. DFT relaxations from its two sides gave the structures before and after it. Those could stop at 0.05 eV/Å, so either may be a shelf and no true minimum.", "top_above_the_reactants_eV": {"covered": {"r²SCAN+rVV10": 1.08, "optB88-vdW": 1.02, "RPBE": 1.04}, "clean": {"rev-vdW-DF2": 0.6, "r²SCAN+rVV10": 0.62, "optB88-vdW": 0.68, "RPBE": 0.6}}, "top_above_the_free_molecule_eV": {"covered": {"r²SCAN+rVV10": -0.27, "optB88-vdW": -0.15, "RPBE": 0.9, "signs": "differ, but only by RPBE's"}, "clean": {"rev-vdW-DF2": -1.09, "r²SCAN+rVV10": -1.32, "optB88-vdW": -1.04, "RPBE": -0.07}}, "top_above_the_products_eV": {"covered": {"r²SCAN+rVV10": 2.25, "RPBE": 2.03}, "clean": {"rev-vdW-DF2": 1.74, "r²SCAN+rVV10": 1.86, "optB88-vdW": 1.79, "RPBE": 1.66}}, "reaction_energy_eV": {"covered": {"rev-vdW-DF2": -1.1, "r²SCAN+rVV10": -1.18, "optB88-vdW": -1.07, "signs": "agree"}, "clean": {"rev-vdW-DF2": -1.14, "r²SCAN+rVV10": -1.24, "optB88-vdW": -1.11, "RPBE": -1.06}}, "rise_of_the_top_from_the_clean_face_eV": {"r²SCAN+rVV10": 1.04, "optB88-vdW": 0.89, "RPBE": 0.97, "signs": "agree"}, "rates": {"about": "By transition-state theory, at kT/h over the highest in free energy of the top and the two sides, with no tunnelling, diffusion or count of equivalent paths. Where two fragments meet, a constant is per site, and is to be multiplied by both coverages. The adsorbate's atoms vibrate harmonically on a rigid slab, with imaginary modes and those under 50 cm⁻¹ raised to that, which understates the entropy of what is loosely bound. They leave out the layer's own vibrations and the entropy of its arrangements.", "°C": [200, 300, 400], "forward": {"rev-vdW-DF2_zero_point_change_to_the_top_eV": -0.16, "rev-vdW-DF2_prefactor_over_the_top_at_300_°C_per_s": "5.6e+12", "log10_rate_constant_per_s": {"rev-vdW-DF2": [3.8, 5.5, 6.6], "r²SCAN+rVV10": [2.9, 4.7, 6.0], "optB88-vdW": [3.6, 5.2, 6.4], "RPBE": [3.3, 5.0, 6.2], "range": [0.9, 0.8, 0.6], "range_without_RPBE": [0.9, 0.8, 0.6]}}, "backward": {"rev-vdW-DF2_zero_point_change_to_the_top_eV": -0.05, "rev-vdW-DF2_prefactor_over_the_top_at_300_°C_per_s": "1.1e+13", "log10_rate_constant_per_s": {"rev-vdW-DF2": [-8.7, -4.9, -2.2], "r²SCAN+rVV10": [-10.4, -6.3, -3.4], "optB88-vdW": [-8.7, -4.9, -2.2], "RPBE": [-8.1, -4.4, -1.7], "range": [2.3, 1.9, 1.7], "range_without_RPBE": [1.7, 1.4, 1.2]}}, "from_the_gas": {"about": "Of an ideal gas that is trapped at every collision, and then either leaves or takes this step, on 15 sites a nm². It assumes a free way to where the path begins, which may be a ready hole in the layer, so the real chance may be orders of magnitude lower.", "collisions_per_site_and_s_at_10_Pa": [12000.0, 11000.0, 10000.0], "log10_chance_per_collision_if_the_way_in_is_free": {"rev-vdW-DF2": [-2.2, -2.5, -2.7], "r²SCAN+rVV10": [-0.7, -1.2, -1.6], "optB88-vdW": [-1.9, -2.3, -2.5], "RPBE": [-13.1, -11.5, -10.4], "range": [12.4, 10.3, 8.8], "range_without_RPBE": [1.5, 1.3, 1.1]}}}, "in_rev-vdW-DF2": {"apart": {"HCOOH*": "O to 2 Mo", "H*": "H to 2 Mo", "HCOO*": "O to 1 Mo; O to 2 Mo"}, "along_the_path": {"before": {"eV_against_the_top_on_the_structures_mesh": -0.66, "parting_O4–H5_Å": 1.03, "bonded": "O to 2 Mo"}, "top": {"eV_against_the_top_on_the_structures_mesh": 0.0, "parting_O4–H5_Å": 1.33, "bonded": "O to 2 Mo; H to 1 Mo"}, "after": {"eV_against_the_top_on_the_structures_mesh": -0.59, "parting_O4–H5_Å": 2.63, "bonded": "O to 2 Mo; H to 3 Mo"}}, "at_the_top": {"bonds_to_the_slab_Å": {"O1–Mo(s)": [2.2, 2.28], "H5–Mo(s)": [2.1]}, "own_bonds_Å": {"O1–C2": 1.3, "C2–H3": 1.1, "C2–O4": 1.25}, "bader_charge_e": -0.39, "bader_charges_e": {"O1": -1.16, "C2": 1.56, "O4": -1.03, "H5": 0.1}, "work_function_eV": {"the_layer_alone": 5.94, "with_it": 5.54}, "wavenumbers_cm-1": "1150i 115 124 192 252 305 356 717 833 973 1135 1246 1311 1569 3004", "to_the_nearest_spectators_Å": ["H5–O(l) 2.52", "H5–O(l) 2.56", "O1–O(l) 2.58"], "structure_Å": "O1 0.00 0.00 1.74; C2 -0.76 -0.31 2.74; H3 -0.27 -0.78 3.61; O4 -1.99 -0.10 2.76; H5 -2.31 0.02 1.47; Mo(s) 0.28 -1.37 -0.06; Mo(s) -0.68 1.10 -0.03; Mo(s) -3.29 1.00 -0.12; O(l) -4.78 0.31 1.08; O(l) -2.37 2.54 0.96; O(l) 0.81 2.30 0.88"}}, "doubts": ["The barrier to getting through the layer from the gas has no estimate here, and may be what limits this step."], "run_times": ["a search for a fragment's layers with the learned potential PET-MAD (89 atoms): 1,288 s on 16 vCPUs (AMD EPYC).", "anneals by molecular dynamics, and relaxations with a learned potential, and not DFT (76 atoms): 125 s on one shared H100.", "relaxations with a learned potential, and not DFT (76 atoms): 2 s on one shared H100.", "rev-vdW-DF2 relaxation of a slab in our DFT code, 5 runs (76 atoms): 40 to 109 s each on 16 vCPUs (AMD EPYC).", "rev-vdW-DF2 single point on a slab in our DFT code, with a search for lower electronic states, 4 runs (76 to 81 atoms): 20 to 555 s each on 16 vCPUs (AMD EPYC).", "a search for a fragment's poses with the learned potential PET-MAD (69 atoms): 295 s on 16 vCPUs (AMD EPYC).", "a search for a step's saddles with the learned potential PET-MAD, 2 runs (69 to 81 atoms): 692 to 2,406 s each on 16 vCPUs (AMD EPYC, Intel Xeon).", "a search for a fragment's poses among spectators with the learned potential PET-MAD (81 atoms): 459 s on 16 vCPUs (Intel Xeon).", "rev-vdW-DF2 search for a saddle and its ends in our DFT code, with the learned potential PET-MAD choosing the steps (81 atoms): 1,129 s on 16 vCPUs (Intel Xeon).", "r²SCAN+rVV10 single point on a slab in our DFT code, with a search for lower electronic states, 2 runs (76 to 81 atoms): 150 to 225 s each on 16 vCPUs (AMD EPYC).", "optB88-vdW single point on a slab in our DFT code, with a search for lower electronic states, 2 runs (76 to 81 atoms): 68 to 255 s each on 16 vCPUs (AMD EPYC, Intel Xeon).", "RPBE single point on a slab in our DFT code, with a search for lower electronic states, 2 runs (76 to 81 atoms): 35 to 62 s each on 16 vCPUs (AMD EPYC, Intel Xeon).", "rev-vdW-DF2 force constants of an adsorbate by finite differences in our DFT code (81 atoms): 381 s on 16 vCPUs (AMD EPYC)."]}